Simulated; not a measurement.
{"formula": "EuCd2P2", "space_group": "P-3m1", "property": "relaxed structure and ground state", "method": {"name": "rev-vdW-DF2", "program": "VASP 6.6.1", "in_general": "The crystal is relaxed with density functional theory in VASP, a plane-wave PAW code, using rev-vdW-DF2, a nonlocal van der Waals functional, with spin. DFT starts from a learned potential's guess (PET-MAD or PET-OMat) where that lies near the starting structure, and from the starting structure too where the guess goes far. A few collinear magnetic orders are tried wherever a moment survives, and the relaxation keeps the starting symmetry unless such an order lowers it. All this is at 0 K, for perfectly ordered crystals, without zero-point energy, spin–orbit coupling or a Hubbard U. VASP gives the energies, forces and stresses, and our own optimiser moves the atoms and the cell, with the stress corrected for the finite cutoff."}, "caution": "Some of these results are doubtful; see the notes after them.", "values": {"volume_Å3_per_atom": 22.73, "density_g_per_cm3": 6.41, "formation_energy_eV_per_atom": -0.643, "band_gap_eV": 0.0, "magnetic_order": "ferromagnetic", "net_spin_moment_μB_per_formula_unit": 6.99, "largest_atomic_spin_moment_μB": 6.74}, "structure": {"cell": {"a": 4.331, "c": 6.996}, "sites": [["Eu", "1a", 0, 0, 0], ["Cd", "2d", "1/3", "2/3", 0.3609], ["P", "2d", "1/3", "2/3", 0.759]], "relaxed_in": "rev-vdW-DF2", "starting_structure": "a calculated one from the Materials Project", "before_relaxation": {"space_group": "P-3m1", "cell": {"a": 4.34, "c": 7.133}, "sites": [["Eu", "1a", 0, 0, 0], ["Cd", "2d", "1/3", "2/3", 0.3616], ["P", "2d", "1/3", "2/3", 0.753]]}}, "notes_on_the_results": {"notes": ["Relaxed EuCd₂P₂: space group P-3m1, 5 atoms in the primitive cell, 22.73 Å³ per atom, 6.41 g/cm³", "Neighbours: Eu has 6 P at 3.02 Å and 6 Cd at 3.55 Å [EuP₆ octahedron]. Cd has 4 P (3 at 2.64 and 1 at 2.78 Å), 3 Cd at 3.17 Å and 3 Eu at 3.55 Å [CdP₄ tetrahedron]. P has 4 Cd (3 at 2.64 and 1 at 2.78 Å) and 3 Eu at 3.02 Å.", "Formation energy: −0.643 eV per atom, from bcc Eu (space group Im-3m, antiferromagnetic in rev-vdW-DF2), hcp Cd (space group P6_3/mmc) and black P (space group Cmce; measured enthalpies usually start from red P or else from white P, which lies higher).", "Magnetism: undecided, since the lowest states are too close to rank with confidence. One has opposed spins and no net moment, and the results here are for another, which is ferromagnetic, with a net moment of 6.99 μB per formula unit (μ₀M = 0.717 T). The moments within atomic spheres, whose radii are about 0.4 of each atom's shortest bond and so grow with it, are Eu 6.74 μB.", "This is the lowest state found from five collinear starts. On the structure relaxed from parallel spins, rougher runs with fewer k-points give the states these energies in meV per Eu, by the share of Eu–Eu pairs that are opposed: parallel, 0; none at 4.33 Å and all at 7.00 Å, +4.1; 1/3 at 4.33 Å and none at 7.00 Å, +10.3; 2/3 at 4.33 Å and all at 7.00 Å, +15.3. With the full k-points, and relaxed only where that promised a gain, the best other state lies 3.7 meV per Eu higher. The list leaves out further states, from +16.0 up.", "Band gap (rev-vdW-DF2): none, as the valence and conduction bands overlap, by at least 0.20 eV. The density of states at the Fermi level, averaged over about 0.1 eV, is 0.11 per eV per atom. Its spin polarisation is 80%, in favour of the majority spin. It isn't a half-metal: the minority spin has a gap of 0.94 eV, but the Fermi level lies 0.13 eV above it. But rev-vdW-DF2 puts europium's filled 4f states too high, which often closes a gap, and makes what is said of the two spins unreliable. The electrons here nearly fill whole bands, so the real crystal may well be a semiconductor."], "on_the_method": {"caveats": ["The density of states at the Fermi level, averaged over about 0.1 eV, is 0.11 per eV per atom. Its spin polarisation is 80%, in favour of the majority spin. It isn't a half-metal: the minority spin has a gap of 0.94 eV, but the Fermi level lies 0.13 eV above it. But rev-vdW-DF2 puts europium's filled 4f states too high, which often closes a gap, and makes what is said of the two spins unreliable."]}}, "run_times": {"this_calculation": ["VASP, rev-vdW-DF2 single point, 8 runs (spin-polarised): from 40 s (5 atoms, 75 k-points, light settings) to 3.5 min (10 atoms, 144 k-points, light settings) on 16 vCPUs, summing to 16 min.", "VASP, rev-vdW-DF2 single point (20 atoms, 72 k-points, spin-polarised, light settings): 4.8 min on 32 vCPUs (Intel Xeon).", "The learned potential PET-OMat, finite-difference Hessian to precondition DFT's relaxation (5 atoms): 11 s on 4 vCPUs (AMD EPYC).", "VASP, rev-vdW-DF2 relaxation (5 atoms, 240 k-points, spin-polarised, 3 steps): 3.2 min on 16 vCPUs (Intel Xeon).", "VASP, rev-vdW-DF2 single point with band energies (5 atoms, 450 k-points, bands at 470 k-points, spin-polarised): 7.0 min on 16 vCPUs (AMD EPYC).", "Together these used 9.6 vCPU-hours."]}}